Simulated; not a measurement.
{"formula": "Zn4Se3S", "space_group": "P-43m", "property": "core-level shift in X-ray photoemission", "of": {"line": "Zn 2p", "reference": "zinc, in space group 194"}, "method": {"name": "r²SCAN without spin–orbit coupling, with a core electron taken out of one atom in a supercell of 32 atoms, and the valence electrons relaxed (ΔSCF). Our own script subtracts the reference crystal's result", "program": "VASP 6.6.1, with our DFT code and pydefect 0.10.1 for a charged supercell's images", "known_error": "In our tests on 31 lines of mostly covalent crystals with a gap and no oxygen or halogen, it missed the measured shifts by 0.3 eV on average, usually too high, and by about 0.9 in diamond, AlN and ZnS, while in ionic oxides most shifts were about 1 eV too high."}, "notes": ["The hole leaves the supercell charged. The screening part includes a correction of +0.38 eV for its periodic images, with the electrons' permittivity of 6.2 that our DFT code gives in r²SCAN.", "Counted from the valence band's top, as the known error's measurements of such crystals are too, a shift tells as much of that top as of the atom's charge. Counted from the Fermi level, as most spectra are, the line would lie higher by up to that top's real distance from the conduction band. The top is r²SCAN's, whose error differs between kinds of state, so a small shift between two crystals with unlike tops may be the functional's.", "A positive shift is a higher binding energy than the reference's. The initial-state part is from the level's depth in the ground state, and the screening part is positive where the hole is screened less well than in the reference. Satellites, vibrations and surfaces are left out.", "The level's depth is from the crystal's own cell, and the screening part from two runs of the supercell with the same settings, with the hole and without. There the hole's atom is a species of its own, and the others may have softer PAW files.", "The reference was calculated at its measured structure.", "The remaining notes are on the crystal's structure and ground state.", "The gap in r²SCAN is typically 20 to 30% too narrow, by our tests."], "structure": {"cell": {"a": 5.597}, "sites": [["Zn", "4e", 0.2436, 0.2436, 0.2436], ["Se", "3c", 0, 0.5, 0.5], ["S", "1a", 0, 0, 0]], "relaxed_in": "r²SCAN", "starting_structure": "an ordered model of a disordered alloy, made by putting other elements into a structure from the Materials Project or the Crystallography Open Database and relaxing it with the learned potential PET-OMat"}, "values": {"binding_energy_from_the_valence_band_top_eV": 1021.15, "binding_energy_shift_eV": -0.65, "initial_state_part_eV": -1.8, "screening_part_eV": 1.15, "counted_from": "the valence band's top", "reference_counted_from": "the Fermi level"}, "ground_state": {"method": "r²SCAN", "program": "our DFT code", "energy_above_hull_meV_per_atom": 7, "magnetic_order": "none"}, "run_times": {"this_property": ["Our DFT code, r²SCAN DFPT permittivity and Born charges with their ground state (8 atoms, 108 k-points, 108-point k-mesh for the density and further k-points of its own for the field's response): 41 s on 4 vCPUs (AMD EPYC).", "pydefect, image-charge correction: 2 s on 4 vCPUs (Intel Xeon).", "Its runs, timed or not, include those on its reference."]}}